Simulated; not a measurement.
{"material": "amorphous Ga₀.₆Y₀.₄O₁.₅ on GaN", "family": "amorphous insulators on GaN and silicon carbide", "design": {"channel": "GaN", "host": "Ga", "guest": "Y", "share": 0.4, "nitrogen": 0}, "what": "one periodic stack of amorphous Ga₀.₆Y₀.₄O₁.₅ and GaN(0001), with two interfaces", "formula": "Ga149Y19H18N120O81", "method": "Quenched from the melt with the learned potential PET-MAD, and partly relaxed in r²SCAN with the channel's inner planes held. The barriers use this stack's line-up, HSE06 edges for the channel, and dielectric-dependent PBE0 edges for the vibrating glass. The channel is two mirrored halves, whose backs are capped with hydrogen and face each other across a gap.", "check_against_measurements": {"summary": "Barriers for holes were compared with 18 photoemission values from three groups, mostly of simple oxides on GaN. A change of insulator within one group's values was 0.63 eV off, against 1.03 eV for predicting no change, but among the metal oxides alone it was hardly better than predicting no change. Barriers for electrons failed the same check (1.6 eV off, no better than no change), and oxynitrides, the interface's own dipole and the other properties are unchecked.", "properties": {"barrier for holes": {"bar": "missed, with an error in a change of 0.63 eV, where 0.5 was allowed and predicting no change gives 1.03", "least_change_taken_as_resolved": "0.65 eV"}}, "failed": {"barrier for electrons": "an error in a change of 1.63 eV, against a bar of 0.50 and 1.60 for predicting no change"}}, "known_limit": "Against 12 measured cases on GaN and SiC, ten of this method's conduction edges were within about 0.8 eV, as often high as low. MgO's was about 3 eV too low, and that of an oxide of Al and Ti 1.5 eV too high. So a change in the barrier for electrons between insulators was no better than predicting none.", "caveats": ["By our own rule, a cell is partly crystallised if its cations' strongest Bragg peak is over half a perfect crystal's. Glassy ones have 0.15 to 0.4 of it, and some lie between.", "The hybrid's gaps of these glasses can miss those of real films by about 2 eV either way. Silica's is 9.9 eV against a measured 8.9 (Afanas'ev and Stesmans, 2000), and MgO's barriers on GaN are 2.3 eV for holes and 0.1 for electrons, against a measured 1.2 and 2.8 (Supardan and colleagues, 2019)."], "against_photoemission": "This very pair wasn't compared. In the check's Ga₂O₃ on GaN, the insulator's conduction edge over the channel's valence edge is 0.38 eV below one group's measured value, and the barrier for holes is within 0.1 eV of one group's measured value. This design may miss by another amount.", "quench_ps": 13.8, "partly_crystallised": false, "strongest_bragg_peak_of_the_cations": 0.251, "barriers_ev": {"electrons": 0.998, "holes": 1.158}, "r2scan_gap_at_one_k_point_ev": 2.336, "largest_force_left_ev_angstrom": 0.21, "structure_from_learned_potential": {"lattice_angstrom": [[9.567, 5.524, 0.0], [-9.567, 5.524, 0.0], [0.0, 0.0, 46.783]], "sites_fractional": [["Ga", 0.998, 0.5024, 0.6005], ["Ga", 0.1681, 0.8311, 0.6006], ["Ga", 0.0023, 0.9963, 0.6015], ["Ga", 0.1677, 0.3326, 0.601], ["Ga", 0.3324, 0.6648, 0.5993], ["Ga", 0.3379, 0.1722, 0.5999], ["Ga", 0.504, 0.4994, 0.599], ["Ga", 0.6648, 0.8296, 0.5998], ["Ga", 0.4975, 0.9984, 0.6002], ["Ga", 0.6698, 0.3323, 0.6002], ["Ga", 0.8307, 0.6635, 0.597], ["Ga", 0.8324, 0.1641, 0.5928], ["N", 0.167, 0.6641, 0.586], ["N", 0.3334, 0.0013, 0.5862], ["N", 0.1658, 0.166, 0.5869], ["N", 0.3324, 0.4981, 0.5862], ["N", 0.4988, 0.8321, 0.5862], ["N", 0.5056, 0.3339, 0.5854], ["N", 0.6654, 0.6676, 0.5846], ["N", 0.8344, 0.9973, 0.5864], ["N", 0.665, 0.163, 0.5856], ["N", 0.8331, 0.4972, 0.5847], ["N", 0.0017, 0.8318, 0.5862], ["N", 0.0001, 0.3337, 0.5871], ["Ga", 0.1669, 0.6668, 0.5444], ["Ga", 0.333, 0.0001, 0.5447], ["Ga", 0.1667, 0.1665, 0.5449], ["Ga", 0.3335, 0.5, 0.5445], ["Ga", 0.4997, 0.8331, 0.5445], ["Ga", 0.5008, 0.3334, 0.5442], ["Ga", 0.666, 0.6665, 0.5436], ["Ga", 0.8337, 0.9976, 0.5438], ["Ga", 0.6645, 0.1664, 0.5435], ["Ga", 0.8332, 0.4993, 0.5438], ["Ga", 0.001, 0.8334, 0.5445], ["Ga", 0.0022, 0.3356, 0.544], ["N", 0.0, 0.5, 0.5305], ["N", 0.1667, 0.8333, 0.5305], ["N", 0.0, 0.0, 0.5305], ["N", 0.1667, 0.3333, 0.5305], ["N", 0.3333, 0.6667, 0.5305], ["N", 0.3333, 0.1667, 0.5305], ["N", 0.5, 0.5, 0.5305], ["N", 0.6667, 0.8333, 0.5305], ["N", 0.5, 0.0, 0.5305], ["N", 0.6667, 0.3333, 0.5305], ["N", 0.8333, 0.6667, 0.5305], ["N", 0.8333, 0.1667, 0.5305], ["Ga", 0.0, 0.5, 0.4887], ["Ga", 0.1667, 0.8333, 0.4887], ["Ga", 0.0, 0.0, 0.4887], ["Ga", 0.1667, 0.3333, 0.4887], ["Ga", 0.3333, 0.6667, 0.4887], ["Ga", 0.3333, 0.1667, 0.4887], ["Ga", 0.5, 0.5, 0.4887], ["Ga", 0.6667, 0.8333, 0.4887], ["Ga", 0.5, 0.0, 0.4887], ["Ga", 0.6667, 0.3333, 0.4887], ["Ga", 0.8333, 0.6667, 0.4887], ["Ga", 0.8333, 0.1667, 0.4887], ["N", 0.1667, 0.6667, 0.475], ["N", 0.3333, 1.0, 0.475], ["N", 0.1667, 0.1667, 0.475], ["N", 0.3333, 0.5, 0.475], ["N", 0.5, 0.8333, 0.475], ["N", 0.5, 0.3333, 0.475], ["N", 0.6667, 0.6667, 0.475], ["N", 0.8333, 1.0, 0.475], ["N", 0.6667, 0.1667, 0.475], ["N", 0.8333, 0.5, 0.475], ["N", 0.0, 0.8333, 0.475], ["N", 1.0, 0.3333, 0.475], ["Ga", 0.1667, 0.6667, 0.4332], ["Ga", 0.3333, 1.0, 0.4332], ["Ga", 0.1667, 0.1667, 0.4332], ["Ga", 0.3333, 0.5, 0.4332], ["Ga", 0.5, 0.8333, 0.4332], ["Ga", 0.5, 0.3333, 0.4332], ["Ga", 0.6667, 0.6667, 0.4332], ["Ga", 0.8333, 1.0, 0.4332], ["Ga", 0.6667, 0.1667, 0.4332], ["Ga", 0.8333, 0.5, 0.4332], ["Ga", 0.0, 0.8333, 0.4332], ["Ga", 1.0, 0.3333, 0.4332], ["N", 0.0, 0.5, 0.4195], ["N", 0.1667, 0.8333, 0.4195], ["N", 0.0, 0.0, 0.4195], ["N", 0.1667, 0.3333, 0.4195], ["N", 0.3333, 0.6667, 0.4195], ["N", 0.3333, 0.1667, 0.4195], ["N", 0.5, 0.5, 0.4195], ["N", 0.6667, 0.8333, 0.4195], ["N", 0.5, 0.0, 0.4195], ["N", 0.6667, 0.3333, 0.4195], ["N", 0.8333, 0.6667, 0.4195], ["N", 0.8333, 0.1667, 0.4195], ["Ga", 0.0, 0.5, 0.3777], ["Ga", 0.1667, 0.8333, 0.3777], ["Ga", 0.0, 0.0, 0.3777], ["Ga", 0.1667, 0.3333, 0.3777], ["Ga", 0.3333, 0.6667, 0.3777], ["Ga", 0.3333, 0.1667, 0.3777], ["Ga", 0.5, 0.5, 0.3777], ["Ga", 0.6667, 0.8333, 0.3777], ["Ga", 0.5, 0.0, 0.3777], ["Ga", 0.6667, 0.3333, 0.3777], ["Ga", 0.8333, 0.6667, 0.3777], ["Ga", 0.8333, 0.1667, 0.3777], ["N", 0.1667, 0.6667, 0.364], ["N", 0.3333, 1.0, 0.364], ["N", 0.1667, 0.1667, 0.364], ["N", 0.3333, 0.5, 0.364], ["N", 0.5, 0.8333, 0.364], ["N", 0.5, 0.3333, 0.364], ["N", 0.6667, 0.6667, 0.364], ["N", 0.8333, 1.0, 0.364], ["N", 0.6667, 0.1667, 0.364], ["N", 0.8333, 0.5, 0.364], ["N", 0.0, 0.8333, 0.364], ["N", 1.0, 0.3333, 0.364], ["H", 0.3333, 1.0, 0.3422], ["H", 0.1667, 0.1667, 0.3422], ["H", 0.3333, 0.5, 0.3422], ["H", 0.5, 0.8333, 0.3422], ["H", 0.6667, 0.6667, 0.3422], ["H", 0.6667, 0.1667, 0.3422], ["H", 0.8333, 0.5, 0.3422], ["H", 0.0, 0.8333, 0.3422], ["H", 1.0, 0.3333, 0.3422], ["Ga", 0.0014, 0.5003, 0.9997], ["Ga", 0.1617, 0.8364, 0.9964], ["Ga", 0.0002, 0.0028, 0.999], ["Ga", 0.1666, 0.3362, 0.0029], ["Ga", 0.3322, 0.6695, 0.9981], ["Ga", 0.3321, 0.1726, 0.0008], ["Ga", 0.5034, 0.5064, 0.0009], ["Ga", 0.6693, 0.8381, 0.0022], ["Ga", 0.5025, 0.9988, 0.0008], ["Ga", 0.6624, 0.3312, 0.0017], ["Ga", 0.8315, 0.6661, 0.0004], ["Ga", 0.8351, 0.1702, 0.0011], ["N", 0.1648, 0.6713, 0.0121], ["N", 0.3315, 0.0014, 0.0117], ["N", 0.1646, 0.167, 0.0143], ["N", 0.335, 0.5055, 0.014], ["N", 0.4991, 0.832, 0.0142], ["N", 0.4988, 0.3372, 0.0147], ["N", 0.6686, 0.6701, 0.0145], ["N", 0.8364, 0.0037, 0.0144], ["N", 0.6669, 0.1668, 0.0146], ["N", 0.8338, 0.4996, 0.0132], ["N", 0.9982, 0.8348, 0.0128], ["N", 0.0011, 0.3378, 0.0149], ["Ga", 0.1668, 0.6678, 0.0544], ["Ga", 0.3325, 0.9995, 0.0546], ["Ga", 0.1661, 0.1661, 0.0558], ["Ga", 0.3342, 0.5018, 0.0555], ["Ga", 0.4994, 0.8326, 0.0556], ["Ga", 0.4997, 0.3339, 0.056], ["Ga", 0.667, 0.6669, 0.0559], ["Ga", 0.8344, 0.0007, 0.0557], ["Ga", 0.6668, 0.1664, 0.0559], ["Ga", 0.834, 0.5001, 0.0553], ["Ga", 0.0005, 0.8338, 0.0548], ["Ga", 0.9999, 0.3342, 0.0561], ["N", 0.0, 0.5, 0.0692], ["N", 0.1667, 0.8333, 0.0692], ["N", 0.0, 0.0, 0.0692], ["N", 0.1667, 0.3333, 0.0692], ["N", 0.3333, 0.6667, 0.0692], ["N", 0.3333, 0.1667, 0.0692], ["N", 0.5, 0.5, 0.0692], ["N", 0.6667, 0.8333, 0.0692], ["N", 0.5, 0.0, 0.0692], ["N", 0.6667, 0.3333, 0.0692], ["N", 0.8333, 0.6667, 0.0692], ["N", 0.8333, 0.1667, 0.0692], ["Ga", 0.0, 0.5, 0.111], ["Ga", 0.1667, 0.8333, 0.111], ["Ga", 0.0, 0.0, 0.111], ["Ga", 0.1667, 0.3333, 0.111], ["Ga", 0.3333, 0.6667, 0.111], ["Ga", 0.3333, 0.1667, 0.111], ["Ga", 0.5, 0.5, 0.111], ["Ga", 0.6667, 0.8333, 0.111], ["Ga", 0.5, 0.0, 0.111], ["Ga", 0.6667, 0.3333, 0.111], ["Ga", 0.8333, 0.6667, 0.111], ["Ga", 0.8333, 0.1667, 0.111], ["N", 0.1667, 0.6667, 0.1247], ["N", 0.3333, 1.0, 0.1247], ["N", 0.1667, 0.1667, 0.1247], ["N", 0.3333, 0.5, 0.1247], ["N", 0.5, 0.8333, 0.1247], ["N", 0.5, 0.3333, 0.1247], ["N", 0.6667, 0.6667, 0.1247], ["N", 0.8333, 1.0, 0.1247], ["N", 0.6667, 0.1667, 0.1247], ["N", 0.8333, 0.5, 0.1247], ["N", 0.0, 0.8333, 0.1247], ["N", 1.0, 0.3333, 0.1247], ["Ga", 0.1667, 0.6667, 0.1665], ["Ga", 0.3333, 1.0, 0.1665], ["Ga", 0.1667, 0.1667, 0.1665], ["Ga", 0.3333, 0.5, 0.1665], ["Ga", 0.5, 0.8333, 0.1665], ["Ga", 0.5, 0.3333, 0.1665], ["Ga", 0.6667, 0.6667, 0.1665], ["Ga", 0.8333, 1.0, 0.1665], ["Ga", 0.6667, 0.1667, 0.1665], ["Ga", 0.8333, 0.5, 0.1665], ["Ga", 0.0, 0.8333, 0.1665], ["Ga", 1.0, 0.3333, 0.1665], ["N", 0.0, 0.5, 0.1802], ["N", 0.1667, 0.8333, 0.1802], ["N", 0.0, 0.0, 0.1802], ["N", 0.1667, 0.3333, 0.1802], ["N", 0.3333, 0.6667, 0.1802], ["N", 0.3333, 0.1667, 0.1802], ["N", 0.5, 0.5, 0.1802], ["N", 0.6667, 0.8333, 0.1802], ["N", 0.5, 0.0, 0.1802], ["N", 0.6667, 0.3333, 0.1802], ["N", 0.8333, 0.6667, 0.1802], ["N", 0.8333, 0.1667, 0.1802], ["Ga", 0.0, 0.5, 0.2221], ["Ga", 0.1667, 0.8333, 0.2221], ["Ga", 0.0, 0.0, 0.2221], ["Ga", 0.1667, 0.3333, 0.2221], ["Ga", 0.3333, 0.6667, 0.2221], ["Ga", 0.3333, 0.1667, 0.2221], ["Ga", 0.5, 0.5, 0.2221], ["Ga", 0.6667, 0.8333, 0.2221], ["Ga", 0.5, 0.0, 0.2221], ["Ga", 0.6667, 0.3333, 0.2221], ["Ga", 0.8333, 0.6667, 0.2221], ["Ga", 0.8333, 0.1667, 0.2221], ["N", 0.1667, 0.6667, 0.2357], ["N", 0.3333, 1.0, 0.2357], ["N", 0.1667, 0.1667, 0.2357], ["N", 0.3333, 0.5, 0.2357], ["N", 0.5, 0.8333, 0.2357], ["N", 0.5, 0.3333, 0.2357], ["N", 0.6667, 0.6667, 0.2357], ["N", 0.8333, 1.0, 0.2357], ["N", 0.6667, 0.1667, 0.2357], ["N", 0.8333, 0.5, 0.2357], ["N", 0.0, 0.8333, 0.2357], ["N", 1.0, 0.3333, 0.2357], ["H", 0.3333, 1.0, 0.2575], ["H", 0.1667, 0.1667, 0.2575], ["H", 0.3333, 0.5, 0.2575], ["H", 0.5, 0.8333, 0.2575], ["H", 0.6667, 0.6667, 0.2575], ["H", 0.6667, 0.1667, 0.2575], ["H", 0.8333, 0.5, 0.2575], ["H", 0.0, 0.8333, 0.2575], ["H", 1.0, 0.3333, 0.2575], ["Ga", 0.0257, 0.4855, 0.79], ["O", 0.7396, 0.7965, 0.7964], ["O", 0.9461, 0.6775, 0.683], ["Ga", 0.3437, 0.7268, 0.7819], ["O", 0.219, 0.5821, 0.7056], ["O", 0.3943, 0.4755, 0.6891], ["O", 0.8513, 0.845, 0.919], ["O", 0.503, 0.9924, 0.6396], ["O", 0.1754, 0.647, 0.7979], ["Y", 0.0594, 0.1568, 0.6719], ["O", 0.3286, 0.6931, 0.9595], ["O", 0.3604, 0.1424, 0.7975], ["Y", 0.4823, 0.3421, 0.6741], ["Ga", 0.214, 0.9782, 0.7821], ["Y", 0.0304, 0.9676, 0.8502], ["Ga", 0.6457, 0.3215, 0.8782], ["O", 0.1626, 0.4914, 0.913], ["O", 0.4863, 0.4861, 0.6375], ["O", 0.2512, 0.1213, 0.8519], ["Ga", 0.3692, 0.2597, 0.8287], ["Ga", 0.714, 0.4185, 0.8202], ["Y", 0.4509, 0.9738, 0.724], ["Y", 0.3102, 0.015, 0.6647], ["O", 0.6229, 0.838, 0.857], ["O", 0.7634, 0.2927, 0.9052], ["O", 0.5176, 0.9982, 0.9618], ["Y", 0.8233, 0.7974, 0.6667], ["O", 0.3735, 0.4154, 0.8126], ["O", 0.1912, 0.8287, 0.639], ["O", 0.6435, 0.3155, 0.9628], ["O", 0.341, 0.3709, 0.9094], ["O", 0.5543, 0.8518, 0.7474], ["O", 0.9898, 0.5223, 0.6391], ["Ga", 0.9527, 0.2068, 0.8404], ["O", 0.0022, 0.0062, 0.9589], ["O", 0.1701, 0.3475, 0.6409], ["O", 0.8795, 0.5152, 0.7983], ["Y", 0.1677, 0.6853, 0.9282], ["O", 0.8048, 0.4617, 0.8559], ["Ga", 0.5108, 0.8405, 0.6538], ["O", 0.4626, 0.9988, 0.8395], ["O", 0.7699, 0.1629, 0.854], ["O", 0.9913, 0.9838, 0.6403], ["O", 0.1339, 0.8357, 0.9564], ["O", 0.978, 0.2026, 0.9155], ["O", 0.9808, 0.4293, 0.7508], ["O", 0.7033, 0.438, 0.6865], ["Ga", 0.0675, 0.8799, 0.7194], ["O", 0.683, 0.1188, 0.725], ["Y", 0.3287, 0.9958, 0.8758], ["Ga", 0.5652, 0.3676, 0.7694], ["O", 0.0906, 0.2587, 0.7152], ["Ga", 0.6255, 0.9868, 0.84], ["O", 0.344, 0.6637, 0.641], ["Y", 0.8107, 0.4652, 0.9363], ["O", 0.6456, 0.5169, 0.7967], ["O", 0.6622, 0.4881, 0.8997], ["O", 0.2621, 0.1742, 0.6934], ["Y", 0.5577, 0.6419, 0.8273], ["O", 0.4625, 0.8383, 0.6911], ["O", 0.4154, 0.3573, 0.7495], ["O", 0.9691, 0.953, 0.701], ["Y", 0.5079, 0.8363, 0.9328], ["Y", 0.1385, 0.6663, 0.6721], ["O", 0.3537, 0.1893, 0.6385], ["O", 0.1759, 0.0257, 0.7467], ["Ga", 0.2285, 0.4243, 0.8841], ["O", 0.3371, 0.2004, 0.9611], ["O", 0.9999, 0.4849, 0.9587], ["Y", 0.4512, 0.6554, 0.7168], ["Ga", 0.3395, 0.4969, 0.6536], ["Y", 0.8781, 0.7144, 0.7876], ["Ga", 0.8651, 0.0369, 0.9407], ["Ga", 0.8273, 0.5137, 0.6549], ["O", 0.6524, 0.0407, 0.8], ["O", 0.5065, 0.5191, 0.961], ["O", 0.4891, 0.7678, 0.8053], ["O", 0.4103, 0.5309, 0.8658], ["O", 0.2179, 0.8702, 0.7031], ["O", 0.688, 0.8487, 0.9625], ["Y", 0.7757, 0.9749, 0.7173], ["Ga", 0.0434, 0.3504, 0.9409], ["O", 0.656, 0.8247, 0.6393], ["O", 0.9614, 0.6357, 0.907], ["O", 0.9539, 0.2961, 0.801], ["O", 0.1821, 0.3496, 0.9635], ["O", 0.8067, 0.6431, 0.9609], ["Y", 0.4798, 0.1439, 0.9404], ["Ga", 0.485, 0.0673, 0.8026], ["O", 0.8414, 0.0544, 0.7621], ["O", 0.9045, 0.0398, 0.8707], ["O", 0.6736, 0.7609, 0.7013], ["O", 0.3607, 0.9242, 0.7743], ["Ga", 0.2249, 0.2081, 0.7308], ["O", 0.7166, 0.9919, 0.9119], ["Ga", 0.0747, 0.4149, 0.7178], ["O", 0.3531, 0.8594, 0.9078], ["Ga", 0.6578, 0.8905, 0.7812], ["O", 0.3431, 0.5775, 0.7606], ["O", 0.8327, 0.0974, 0.6772], ["O", 0.5865, 0.6923, 0.9122], ["Ga", 0.8422, 0.6159, 0.8784], ["O", 0.8719, 0.1832, 0.963], ["O", 0.6987, 0.3288, 0.6386], ["Ga", 0.8238, 0.168, 0.8931], ["Y", 0.7227, 0.2192, 0.6801], ["Y", 0.8615, 0.53, 0.721], ["O", 0.6912, 0.3708, 0.7449], ["O", 0.816, 0.7461, 0.86], ["Ga", 0.0369, 0.8958, 0.9312], ["O", 0.1245, 0.9358, 0.8963], ["O", 0.1654, 0.2522, 0.7672], ["O", 0.0943, 0.3494, 0.8581], ["O", 0.0722, 0.8801, 0.8071], ["Ga", 0.5095, 0.5169, 0.8956], ["Ga", 0.7587, 0.868, 0.8849], ["Ga", 0.3419, 0.3633, 0.9482], ["O", 0.9973, 0.0948, 0.8183], ["Ga", 0.6987, 0.7043, 0.9435], ["O", 0.4958, 0.1362, 0.6907], ["Ga", 0.9965, 0.1614, 0.7834], ["Ga", 0.3237, 0.4173, 0.7758], ["O", 0.7941, 0.6381, 0.635], ["Y", 0.7723, 0.2347, 0.7646], ["O", 0.6229, 0.2575, 0.7946], ["O", 0.9519, 0.7361, 0.7445], ["O", 0.4883, 0.1772, 0.8955], ["O", 0.5485, 0.334, 0.8446], ["O", 0.9307, 0.4054, 0.6948]]}, "structure_after_r2scan": {"lattice_angstrom": [[9.567, 5.524, 0.0], [-9.567, 5.524, 0.0], [0.0, 0.0, 46.783]], "sites_fractional": [["Ga", 0.9976, 0.501, 0.6001], ["Ga", 0.1679, 0.8292, 0.6005], ["Ga", 0.0022, 0.9946, 0.6016], ["Ga", 0.168, 0.3312, 0.601], ["Ga", 0.3325, 0.6632, 0.5996], ["Ga", 0.3378, 0.1698, 0.5997], ["Ga", 0.5039, 0.4976, 0.5989], ["Ga", 0.6649, 0.8283, 0.6001], ["Ga", 0.4976, 0.9964, 0.6004], ["Ga", 0.6695, 0.3301, 0.6003], ["Ga", 0.8304, 0.6613, 0.5975], ["Ga", 0.8325, 0.1633, 0.5932], ["N", 0.1675, 0.6628, 0.5859], ["N", 0.3336, 0.9992, 0.5862], ["N", 0.1658, 0.1646, 0.5868], ["N", 0.3327, 0.497, 0.5861], ["N", 0.4989, 0.8304, 0.5863], ["N", 0.5056, 0.3323, 0.5853], ["N", 0.6656, 0.6664, 0.5848], ["N", 0.8342, 0.9962, 0.5866], ["N", 0.6646, 0.1611, 0.5856], ["N", 0.8324, 0.4955, 0.5847], ["N", 0.0012, 0.8298, 0.5863], ["N", 0.0005, 0.3325, 0.587], ["Ga", 0.1671, 0.6667, 0.5445], ["Ga", 0.3331, 0.9999, 0.5448], ["Ga", 0.1667, 0.1664, 0.545], ["Ga", 0.3334, 0.4999, 0.5446], ["Ga", 0.4996, 0.8329, 0.5446], ["Ga", 0.5009, 0.3333, 0.5443], ["Ga", 0.6661, 0.6664, 0.5439], ["Ga", 0.8336, 0.9975, 0.5441], ["Ga", 0.6645, 0.1662, 0.5437], ["Ga", 0.833, 0.4992, 0.5439], ["Ga", 0.0008, 0.8331, 0.5447], ["Ga", 0.0021, 0.3354, 0.5442], ["N", 0.0, 0.5, 0.5305], ["N", 0.1667, 0.8333, 0.5305], ["N", 0.0, 0.0, 0.5305], ["N", 0.1667, 0.3333, 0.5305], ["N", 0.3333, 0.6667, 0.5305], ["N", 0.3333, 0.1667, 0.5305], ["N", 0.5, 0.5, 0.5305], ["N", 0.6667, 0.8333, 0.5305], ["N", 0.5, 0.0, 0.5305], ["N", 0.6667, 0.3333, 0.5305], ["N", 0.8333, 0.6667, 0.5305], ["N", 0.8333, 0.1667, 0.5305], ["Ga", 0.0, 0.5, 0.4887], ["Ga", 0.1667, 0.8333, 0.4887], ["Ga", 0.0, 0.0, 0.4887], ["Ga", 0.1667, 0.3333, 0.4887], ["Ga", 0.3333, 0.6667, 0.4887], ["Ga", 0.3333, 0.1667, 0.4887], ["Ga", 0.5, 0.5, 0.4887], ["Ga", 0.6667, 0.8333, 0.4887], ["Ga", 0.5, 0.0, 0.4887], ["Ga", 0.6667, 0.3333, 0.4887], ["Ga", 0.8333, 0.6667, 0.4887], ["Ga", 0.8333, 0.1667, 0.4887], ["N", 0.1667, 0.6667, 0.475], ["N", 0.3333, 1.0, 0.475], ["N", 0.1667, 0.1667, 0.475], ["N", 0.3333, 0.5, 0.475], ["N", 0.5, 0.8333, 0.475], ["N", 0.5, 0.3333, 0.475], ["N", 0.6667, 0.6667, 0.475], ["N", 0.8333, 1.0, 0.475], ["N", 0.6667, 0.1667, 0.475], ["N", 0.8333, 0.5, 0.475], ["N", 0.0, 0.8333, 0.475], ["N", 1.0, 0.3333, 0.475], ["Ga", 0.1667, 0.6667, 0.4332], ["Ga", 0.3333, 1.0, 0.4332], ["Ga", 0.1667, 0.1667, 0.4332], ["Ga", 0.3333, 0.5, 0.4332], ["Ga", 0.5, 0.8333, 0.4332], ["Ga", 0.5, 0.3333, 0.4332], ["Ga", 0.6667, 0.6667, 0.4332], ["Ga", 0.8333, 1.0, 0.4332], ["Ga", 0.6667, 0.1667, 0.4332], ["Ga", 0.8333, 0.5, 0.4332], ["Ga", 0.0, 0.8333, 0.4332], ["Ga", 1.0, 0.3333, 0.4332], ["N", 0.0, 0.5, 0.4195], ["N", 0.1667, 0.8333, 0.4195], ["N", 0.0, 0.0, 0.4195], ["N", 0.1667, 0.3333, 0.4195], ["N", 0.3333, 0.6667, 0.4195], ["N", 0.3333, 0.1667, 0.4195], ["N", 0.5, 0.5, 0.4195], ["N", 0.6667, 0.8333, 0.4195], ["N", 0.5, 0.0, 0.4195], ["N", 0.6667, 0.3333, 0.4195], ["N", 0.8333, 0.6667, 0.4195], ["N", 0.8333, 0.1667, 0.4195], ["Ga", 0.0, 0.5, 0.3777], ["Ga", 0.1667, 0.8333, 0.3777], ["Ga", 0.0, 0.0, 0.3777], ["Ga", 0.1667, 0.3333, 0.3777], ["Ga", 0.3333, 0.6667, 0.3777], ["Ga", 0.3333, 0.1667, 0.3777], ["Ga", 0.5, 0.5, 0.3777], ["Ga", 0.6667, 0.8333, 0.3777], ["Ga", 0.5, 0.0, 0.3777], ["Ga", 0.6667, 0.3333, 0.3777], ["Ga", 0.8333, 0.6667, 0.3777], ["Ga", 0.8333, 0.1667, 0.3777], ["N", 0.1667, 0.6667, 0.364], ["N", 0.3333, 1.0, 0.364], ["N", 0.1667, 0.1667, 0.364], ["N", 0.3333, 0.5, 0.364], ["N", 0.5, 0.8333, 0.364], ["N", 0.5, 0.3333, 0.364], ["N", 0.6667, 0.6667, 0.364], ["N", 0.8333, 1.0, 0.364], ["N", 0.6667, 0.1667, 0.364], ["N", 0.8333, 0.5, 0.364], ["N", 0.0, 0.8333, 0.364], ["N", 1.0, 0.3333, 0.364], ["H", 0.3333, 1.0, 0.3422], ["H", 0.1667, 0.1667, 0.3422], ["H", 0.3333, 0.5, 0.3422], ["H", 0.5, 0.8333, 0.3422], ["H", 0.6667, 0.6667, 0.3422], ["H", 0.6667, 0.1667, 0.3422], ["H", 0.8333, 0.5, 0.3422], ["H", 0.0, 0.8333, 0.3422], ["H", 1.0, 0.3333, 0.3422], ["Ga", 0.003, 0.5012, 0.999], ["Ga", 0.1609, 0.836, 0.997], ["Ga", 0.9991, 0.0034, 0.9985], ["Ga", 0.1669, 0.3374, 0.0013], ["Ga", 0.3309, 0.6719, 0.998], ["Ga", 0.3341, 0.1728, 0.9998], ["Ga", 0.5032, 0.5064, 0.001], ["Ga", 0.6689, 0.8368, 0.0027], ["Ga", 0.5031, 0.0007, 0.0012], ["Ga", 0.6633, 0.3328, 0.0019], ["Ga", 0.8318, 0.6659, 0.001], ["Ga", 0.8325, 0.1706, 0.0025], ["N", 0.164, 0.6717, 0.0125], ["N", 0.3311, 0.0017, 0.0118], ["N", 0.1653, 0.1682, 0.0131], ["N", 0.3341, 0.5061, 0.0134], ["N", 0.499, 0.8326, 0.0144], ["N", 0.4983, 0.3374, 0.0147], ["N", 0.6685, 0.6689, 0.015], ["N", 0.8369, 0.004, 0.0145], ["N", 0.6655, 0.1683, 0.0155], ["N", 0.8361, 0.5004, 0.0133], ["N", 0.9976, 0.8369, 0.0128], ["N", 0.0032, 0.339, 0.0146], ["Ga", 0.1665, 0.6677, 0.0545], ["Ga", 0.3324, 0.9998, 0.0545], ["Ga", 0.1662, 0.1665, 0.0552], ["Ga", 0.3338, 0.5017, 0.0551], ["Ga", 0.4992, 0.8326, 0.0557], ["Ga", 0.4995, 0.3338, 0.0559], ["Ga", 0.6668, 0.6666, 0.0561], ["Ga", 0.8346, 0.0005, 0.0558], ["Ga", 0.6663, 0.1666, 0.0563], ["Ga", 0.8344, 0.5, 0.0553], ["Ga", 0.0002, 0.8343, 0.0549], ["Ga", 0.0008, 0.3349, 0.0559], ["N", 0.0, 0.5, 0.0692], ["N", 0.1667, 0.8333, 0.0692], ["N", 0.0, 0.0, 0.0692], ["N", 0.1667, 0.3333, 0.0692], ["N", 0.3333, 0.6667, 0.0692], ["N", 0.3333, 0.1667, 0.0692], ["N", 0.5, 0.5, 0.0692], ["N", 0.6667, 0.8333, 0.0692], ["N", 0.5, 0.0, 0.0692], ["N", 0.6667, 0.3333, 0.0692], ["N", 0.8333, 0.6667, 0.0692], ["N", 0.8333, 0.1667, 0.0692], ["Ga", 0.0, 0.5, 0.111], ["Ga", 0.1667, 0.8333, 0.111], ["Ga", 0.0, 0.0, 0.111], ["Ga", 0.1667, 0.3333, 0.111], ["Ga", 0.3333, 0.6667, 0.111], ["Ga", 0.3333, 0.1667, 0.111], ["Ga", 0.5, 0.5, 0.111], ["Ga", 0.6667, 0.8333, 0.111], ["Ga", 0.5, 0.0, 0.111], ["Ga", 0.6667, 0.3333, 0.111], ["Ga", 0.8333, 0.6667, 0.111], ["Ga", 0.8333, 0.1667, 0.111], ["N", 0.1667, 0.6667, 0.1247], ["N", 0.3333, 1.0, 0.1247], ["N", 0.1667, 0.1667, 0.1247], ["N", 0.3333, 0.5, 0.1247], ["N", 0.5, 0.8333, 0.1247], ["N", 0.5, 0.3333, 0.1247], ["N", 0.6667, 0.6667, 0.1247], ["N", 0.8333, 1.0, 0.1247], ["N", 0.6667, 0.1667, 0.1247], ["N", 0.8333, 0.5, 0.1247], ["N", 0.0, 0.8333, 0.1247], ["N", 1.0, 0.3333, 0.1247], ["Ga", 0.1667, 0.6667, 0.1665], ["Ga", 0.3333, 1.0, 0.1665], ["Ga", 0.1667, 0.1667, 0.1665], ["Ga", 0.3333, 0.5, 0.1665], ["Ga", 0.5, 0.8333, 0.1665], ["Ga", 0.5, 0.3333, 0.1665], ["Ga", 0.6667, 0.6667, 0.1665], ["Ga", 0.8333, 1.0, 0.1665], ["Ga", 0.6667, 0.1667, 0.1665], ["Ga", 0.8333, 0.5, 0.1665], ["Ga", 0.0, 0.8333, 0.1665], ["Ga", 1.0, 0.3333, 0.1665], ["N", 0.0, 0.5, 0.1802], ["N", 0.1667, 0.8333, 0.1802], ["N", 0.0, 0.0, 0.1802], ["N", 0.1667, 0.3333, 0.1802], ["N", 0.3333, 0.6667, 0.1802], ["N", 0.3333, 0.1667, 0.1802], ["N", 0.5, 0.5, 0.1802], ["N", 0.6667, 0.8333, 0.1802], ["N", 0.5, 0.0, 0.1802], ["N", 0.6667, 0.3333, 0.1802], ["N", 0.8333, 0.6667, 0.1802], ["N", 0.8333, 0.1667, 0.1802], ["Ga", 0.0, 0.5, 0.2221], ["Ga", 0.1667, 0.8333, 0.2221], ["Ga", 0.0, 0.0, 0.2221], ["Ga", 0.1667, 0.3333, 0.2221], ["Ga", 0.3333, 0.6667, 0.2221], ["Ga", 0.3333, 0.1667, 0.2221], ["Ga", 0.5, 0.5, 0.2221], ["Ga", 0.6667, 0.8333, 0.2221], ["Ga", 0.5, 0.0, 0.2221], ["Ga", 0.6667, 0.3333, 0.2221], ["Ga", 0.8333, 0.6667, 0.2221], ["Ga", 0.8333, 0.1667, 0.2221], ["N", 0.1667, 0.6667, 0.2357], ["N", 0.3333, 1.0, 0.2357], ["N", 0.1667, 0.1667, 0.2357], ["N", 0.3333, 0.5, 0.2357], ["N", 0.5, 0.8333, 0.2357], ["N", 0.5, 0.3333, 0.2357], ["N", 0.6667, 0.6667, 0.2357], ["N", 0.8333, 1.0, 0.2357], ["N", 0.6667, 0.1667, 0.2357], ["N", 0.8333, 0.5, 0.2357], ["N", 0.0, 0.8333, 0.2357], ["N", 1.0, 0.3333, 0.2357], ["H", 0.3333, 1.0, 0.2575], ["H", 0.1667, 0.1667, 0.2575], ["H", 0.3333, 0.5, 0.2575], ["H", 0.5, 0.8333, 0.2575], ["H", 0.6667, 0.6667, 0.2575], ["H", 0.6667, 0.1667, 0.2575], ["H", 0.8333, 0.5, 0.2575], ["H", 0.0, 0.8333, 0.2575], ["H", 1.0, 0.3333, 0.2575], ["Ga", 0.0373, 0.4878, 0.7871], ["O", 0.7387, 0.7787, 0.7941], ["O", 0.9444, 0.6717, 0.6834], ["Ga", 0.3635, 0.7173, 0.7793], ["O", 0.222, 0.5736, 0.7034], ["O", 0.3977, 0.4706, 0.6888], ["O", 0.8485, 0.8111, 0.9172], ["O", 0.5022, 0.9872, 0.6398], ["O", 0.1881, 0.6552, 0.7916], ["Y", 0.0634, 0.1534, 0.672], ["O", 0.3214, 0.6954, 0.9595], ["O", 0.3761, 0.152, 0.7968], ["Y", 0.4805, 0.3348, 0.6738], ["Ga", 0.2324, 0.9869, 0.78], ["Y", 0.0254, 0.9334, 0.8451], ["Ga", 0.6173, 0.3199, 0.8779], ["O", 0.193, 0.5251, 0.9096], ["O", 0.4842, 0.4809, 0.6372], ["O", 0.2422, 0.0991, 0.8493], ["Ga", 0.3611, 0.2518, 0.8284], ["Ga", 0.7191, 0.4085, 0.8195], ["Y", 0.449, 0.9688, 0.7247], ["Y", 0.3112, 0.0094, 0.6648], ["O", 0.6585, 0.8384, 0.8573], ["O", 0.7121, 0.2712, 0.9092], ["O", 0.5211, 0.9999, 0.9627], ["Y", 0.8242, 0.7933, 0.6671], ["O", 0.3658, 0.4069, 0.8122], ["O", 0.1911, 0.8243, 0.6388], ["O", 0.6482, 0.3227, 0.9633], ["O", 0.3521, 0.3854, 0.9087], ["O", 0.5261, 0.8285, 0.7517], ["O", 0.9881, 0.5196, 0.6385], ["Ga", 0.9706, 0.1704, 0.853], ["O", 0.9985, 0.0116, 0.957], ["O", 0.1708, 0.3435, 0.6409], ["O", 0.8906, 0.5113, 0.7996], ["Y", 0.1748, 0.7144, 0.9246], ["O", 0.7891, 0.4133, 0.8564], ["Ga", 0.5112, 0.8367, 0.6545], ["O", 0.4832, 0.0056, 0.842], ["O", 0.7883, 0.1433, 0.8591], ["O", 0.9908, 0.9802, 0.6403], ["O", 0.1248, 0.8327, 0.9575], ["O", 0.9725, 0.2364, 0.9154], ["O", 0.9798, 0.4334, 0.7482], ["O", 0.6999, 0.4317, 0.6865], ["Ga", 0.0685, 0.8672, 0.7188], ["O", 0.683, 0.1048, 0.7256], ["Y", 0.3317, 0.9946, 0.8752], ["Ga", 0.5566, 0.3452, 0.7698], ["O", 0.0934, 0.2545, 0.7161], ["Ga", 0.6386, 0.9784, 0.8409], ["O", 0.3448, 0.6605, 0.641], ["Y", 0.8138, 0.472, 0.9365], ["O", 0.6442, 0.4987, 0.7954], ["O", 0.6705, 0.4971, 0.8973], ["O", 0.2617, 0.169, 0.6922], ["Y", 0.5633, 0.6224, 0.8245], ["O", 0.4699, 0.8355, 0.6921], ["O", 0.4099, 0.3395, 0.7487], ["O", 0.9743, 0.948, 0.701], ["Y", 0.509, 0.8326, 0.9356], ["Y", 0.1362, 0.6596, 0.6717], ["O", 0.354, 0.1826, 0.6381], ["O", 0.1946, 0.0183, 0.7434], ["Ga", 0.2496, 0.4422, 0.8818], ["O", 0.3452, 0.2007, 0.96], ["O", 0.0092, 0.4964, 0.9576], ["Y", 0.4506, 0.6463, 0.7167], ["Ga", 0.3395, 0.4936, 0.6539], ["Y", 0.885, 0.7043, 0.788], ["Ga", 0.8824, 0.0736, 0.942], ["Ga", 0.8253, 0.5072, 0.6552], ["O", 0.6618, 0.0314, 0.8019], ["O", 0.5093, 0.5194, 0.9611], ["O", 0.4925, 0.7559, 0.8074], ["O", 0.4259, 0.545, 0.8644], ["O", 0.2185, 0.8585, 0.7019], ["O", 0.6853, 0.8394, 0.9636], ["Y", 0.7872, 0.9741, 0.7176], ["Ga", 0.0799, 0.396, 0.9371], ["O", 0.6567, 0.8221, 0.6396], ["O", 0.9641, 0.6006, 0.9031], ["O", 0.9656, 0.2997, 0.7959], ["O", 0.1846, 0.35, 0.9613], ["O", 0.8085, 0.6414, 0.9616], ["Y", 0.498, 0.1498, 0.9386], ["Ga", 0.4956, 0.063, 0.8038], ["O", 0.8395, 0.0395, 0.7632], ["O", 0.9452, 0.022, 0.8774], ["O", 0.6774, 0.7592, 0.7027], ["O", 0.3782, 0.9402, 0.7746], ["Ga", 0.2251, 0.1967, 0.7304], ["O", 0.7322, 0.9987, 0.9146], ["Ga", 0.0746, 0.4109, 0.7167], ["O", 0.3805, 0.8834, 0.9089], ["Ga", 0.6626, 0.8827, 0.7821], ["O", 0.3407, 0.5541, 0.7594], ["O", 0.8374, 0.0935, 0.6777], ["O", 0.5881, 0.6994, 0.9129], ["Ga", 0.8577, 0.5893, 0.8729], ["O", 0.8527, 0.1864, 0.9645], ["O", 0.6981, 0.3225, 0.6386], ["Ga", 0.8008, 0.1803, 0.8976], ["Y", 0.7213, 0.2104, 0.6808], ["Y", 0.8554, 0.5202, 0.7212], ["O", 0.6868, 0.3545, 0.7452], ["O", 0.8523, 0.7058, 0.8468], ["Ga", 0.032, 0.893, 0.9312], ["O", 0.1317, 0.8947, 0.8995], ["O", 0.1604, 0.2179, 0.7695], ["O", 0.1195, 0.3376, 0.8569], ["O", 0.0826, 0.8849, 0.8025], ["Ga", 0.5215, 0.5307, 0.8946], ["Ga", 0.7697, 0.8796, 0.8895], ["Ga", 0.3489, 0.362, 0.947], ["O", 0.9718, 0.0712, 0.8215], ["Ga", 0.697, 0.6992, 0.9441], ["O", 0.4958, 0.1304, 0.6911], ["Ga", 0.9915, 0.1515, 0.7867], ["Ga", 0.3129, 0.3932, 0.7752], ["O", 0.7931, 0.6334, 0.6354], ["Y", 0.7802, 0.2293, 0.7648], ["O", 0.635, 0.2483, 0.7961], ["O", 0.9515, 0.7269, 0.7439], ["O", 0.4569, 0.1852, 0.8953], ["O", 0.5405, 0.3435, 0.844], ["O", 0.9295, 0.4004, 0.6934]]}, "definitions": "The barrier for holes is the channel's valence edge less the insulator's, and that for electrons is the insulator's conduction edge less the channel's. By our own rule, the glass's valence edge passes over one filled level for every 20 anions, which in oxides usually puts it 0.2 to 0.7 eV under the highest, and with nitrogen can put it further. Its conduction edge passes over up to as many empty levels that are spread over fewer than ten atoms.", "run_times": ["r²SCAN and HSE06 on the channel's crystal (4 atoms): 11 s on 16 vCPUs (Intel Xeon).", "melt, quench and vibrations of the glass with PET-MAD, 6 runs (110 atoms): 1,584 to 2,793 s each on 4 vCPUs (AMD EPYC).", "r²SCAN relaxation of the glass in the DFT code, 6 runs (110 atoms): 148 to 642 s each on 16 vCPUs (AMD EPYC).", "levels of the glass in the DFT code, once with HSE06 and twice with dielectric-dependent PBE0, 6 runs (110 atoms): 291 to 576 s each on 16 vCPUs (AMD EPYC).", "melt and quench of the insulator on the channel with PET-MAD, 10 runs (297 atoms): 1,192 to 2,265 s each on 16 vCPUs (AMD EPYC, Intel Xeon).", "r²SCAN relaxation of the stack in the DFT code, 10 runs (387 atoms): 355 to 868 s each on 16 vCPUs (AMD EPYC)."]}